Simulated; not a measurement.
{"formula": "LiPb2Br4Cl", "space_group": "C2/m", "property": "relaxed structure and formation energy", "method": {"name": "r²SCAN+rVV10", "program": "dft"}, "notes": ["The values with spin–orbit coupling rest on a further run, with no atom moved. All the others leave it out. In our tests on four compounds of Pb, formation energies lay 0.12 eV per atom below measured enthalpies on average without the coupling, and 0.03 below with it.", "The hull is built from a list of measured and predicted phases of these elements, in the same method. Most of those were relaxed by a learned potential and then loosely by DFT, which in a few left the potential's cell as it was.", "Without spin–orbit coupling, which lowers free atoms of Tl, Pb, Bi and Po, the cohesive energy is too high.", "A label such as Br1 counts that element's sites, in the structure's order.", "The formation energy is relative to bcc Li, fcc Pb, solid Br₂ and Cl₂ molecules.", "Our list of phases has no other structure of this formula, so none was compared.", "Without spin–orbit coupling, the gap in r²SCAN+rVV10 of a halide of Tl or Pb is typically about 10% too narrow.", "With spin–orbit coupling a gap in r²SCAN+rVV10 is usually too narrow, so it needn't be nearer the real one than the gap without."], "structure": {"cell": {"a": 12.785, "b": 4.127, "c": 8.865, "beta": 114.58}, "sites": [["Li", "2a", 0, 0, 0], ["Pb", "4i", 0.1774, 0, 0.7063], ["Br", "4i", 0.1584, 0, 0.3138], ["Br", "4i", 0.3792, 0, 0.0606], ["Cl", "2d", 0, 0.5, 0.5]], "relaxed_in": "r²SCAN+rVV10", "before_relaxation": {"source": "a calculated one from the Alexandria database", "space_group": "C2/m", "cell": {"a": 13.444, "b": 4.124, "c": 9.992, "beta": 120.41}, "sites": [["Li", "2a", 0, 0, 0], ["Pb", "4i", 0.1742, 0, 0.7339], ["Br", "4i", 0.1754, 0, 0.2908], ["Br", "4i", 0.387, 0, 0.0672], ["Cl", "2d", 0, 0.5, 0.5]]}}, "values": {"formation_energy_eV_per_atom": -1.299, "energy_above_hull_meV_per_atom": 24, "cohesive_energy_eV_per_atom": 3.18, "band_gap_eV": 3.25, "gap_is_direct": false, "least_direct_gap_eV": 3.44, "density_g_per_cm3": 6.06, "volume_Å3_per_atom": 26.59, "magnetic_order": "none", "formation_energy_with_spin_orbit_eV_per_atom": -1.222, "band_gap_with_spin_orbit_eV": 2.62, "least_direct_gap_with_spin_orbit_eV": 2.82, "dimensions_of_bonding": 3, "is_polar": false, "nearest_neighbours_Å": {"Li–Br": 2.67, "Pb–Br": 3.0, "Pb–Cl": 3.05}, "neighbours": {"Li": "6 Br (2 at 2.67 and 4 at 2.76 Å) [LiBr₆ octahedron, angles 83 to 97°]", "Pb": "6 Br at 3.00 to 3.39 Å and 2 Cl at 3.05 Å", "Br1": "1 Li at 2.67 Å and 3 Pb (2 at 3.00 and 1 at 3.39 Å)", "Br2": "2 Li at 2.76 Å (97° apart) and 3 Pb (1 at 3.13 and 2 at 3.21 Å)", "Cl": "4 Pb at 3.05 Å"}, "lowest_mixture_of_other_formulas": [{"formula": "PbBr2", "space_group": "Pnma", "share_of_atoms": 0.75, "formation_energy_eV_per_atom": -1.055, "structure_is_from": "the Materials Project"}, {"formula": "LiCl", "space_group": "Fm-3m", "share_of_atoms": 0.25, "formation_energy_eV_per_atom": -2.126, "structure_is_from": "the Materials Project"}], "energy_above_that_mixture_meV_per_atom": 24}, "notes_on_the_results": {"notes": ["DFT reaches this structure both by itself and after a learned potential has taken the relaxation's first steps. No distortion of lower symmetry was looked for, except any that an order of spins or orbitals brings, so the crystal may be unstable against one.", "Through its 6 Br, Li shares edges with 2 Li and 6 Pb, and corners with 6 Pb. Through its 6 Br and 2 Cl, Pb shares faces with 2 Pb, edges with 3 Li and 5 Pb, and corners with 3 Li and 2 Pb.", "No moments survive from a start with parallel spins.", "The band gap is indirect, from Γ to the zone-boundary point k = (1, 0, 0). The least direct gap lies at the zone-boundary point k = (1, 0, 0). Here k is in the reciprocal axes of the conventional cell."], "on_the_method": {"known_error": "On compounds with a large volume per atom in our tests, it missed measured formation enthalpies by 0.06 eV per atom and volumes by 1.7% on average. Its competing phases and elements may have used any of our builds. Put on one zero, their energies agreed within 0.13 meV per atom in nine of ten, but about one magnetic run in fifty ended in another state."}}, "run_times": {"relaxation_and_ground_state": ["The learned potential PET-MAD, first guess at the structure, which DFT may not use (8 atoms): 11 s on 4 vCPUs (Intel Xeon).", "r²SCAN+rVV10 single point, 3 runs (8 atoms): from 5 s (30 k-points) to 10 s (48 k-points, spin-polarised) on 4 vCPUs (Intel Xeon), summing to 23 s.", "r²SCAN+rVV10 relaxation, 3 runs (8 atoms): from 10 s (30 k-points, 5 steps) to 14 s (48 k-points, 7 steps) on 4 vCPUs (Intel Xeon), summing to 37 s.", "r²SCAN+rVV10 relaxation (8 atoms, 189 k-points, 3 steps): 7 s on 16 vCPUs (Intel Xeon).", "r²SCAN+rVV10 single point with band energies (8 atoms, 48 k-points, bands at 87 k-points): 5 s on 16 vCPUs (Intel Xeon).", "r²SCAN+rVV10 single point with band energies (8 atoms, 48 k-points, bands at 10 k-points): 8 s on 4 vCPUs (Intel Xeon).", "r²SCAN+rVV10+SOC single point with band energies, 2 runs (8 atoms, 30 k-points): 5 s (bands at 10 k-points) and 7 s (with a search for the band edges over many further k-points) on 16 vCPUs (Intel Xeon).", "Together these used 12 vCPU-minutes."]}}